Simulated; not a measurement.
{"formula": "Cs2YMg3F12", "space_group": "R-3m", "property": "magnetic ground state among collinear orders", "method": {"name": "r²SCAN", "program": "dft", "known_error": "On oxides and halides that come out as metals without a U in our tests, it told rightly whether a magnet has a net moment or is an antiferromagnet in 25 of 44, and gave moments to 32 of 38 that have no magnetic order. Its competing phases and elements may have used any of our builds. Put on one zero, their energies agreed within 0.13 meV per atom in nine of ten, but about one magnetic run in fifty ended in another state."}, "notes": ["The moments are spins alone, and a site's is that within a sphere whose radius is about 0.4 of its atom's shortest bond.", "A label such as F1 counts that element's sites, in the structure's order.", "r²SCAN can give a metal moments that are too large, or that the real one lacks, and can choose the wrong order."], "caution": "Some of these results are doubtful; see the notes after them.", "structure": {"cell": {"a": 7.438, "c": 18.691}, "sites": [["Cs", "6c", 0, 0, 0.3839], ["Y", "3a", 0, 0, 0], ["Mg", "9d", 0.5, 0, 0.5], ["F", "18h", 0.1267, 0.8733, 0.18], ["F", "18h", 0.1426, 0.8574, 0.9383]], "relaxed_in": "r²SCAN", "starting_structure": "a calculated one from the Alexandria database"}, "values": {"magnetic_order": "ferromagnetic", "kind_of_order_is_decided_in_this_method": false, "net_moment_μB_per_formula_unit": 1.0, "magnetisation_T": 0.039, "site_moments_μB": {"F1": 0.15}, "spin_polarisation_at_fermi_level_percent": -100, "whole_band_gap_of_the_insulating_spin_eV": 7.9, "list_of_orders": [{"order": "parallel spins", "energy_meV_per_magnetic_atom": 0}, {"order": "spins opposed in 1/3 of the F1–F1 pairs at 2.71 Å", "energy_meV_per_magnetic_atom": 4.7}, {"order": "no moments", "energy_meV_per_magnetic_atom": 19.8}]}, "ground_state": {"method": "r²SCAN", "program": "dft", "energy_above_hull_meV_per_atom": 51}, "notes_on_the_results": {"notes": ["By their coarse meshes of k-points, the list's energies can be several meV off.", "The polarisation is averaged over about 0.1 eV, and is negative since it favours the minority spin.", "The magnetic order is undecided, since a rougher run with opposed spins, which are slight within the atomic spheres, ended near or below parallel spins and wasn't followed up. The values are for the lowest of the other states.", "No state is clearly lower than this one, of those found from 12 collinear starts. The list's distances and energies, per magnetic atom, are from rougher runs with fewer k-points, on the structure relaxed from parallel spins. With the two compared states relaxed and with the full k-points, the best other state lies 4.3 meV per magnetic atom higher. One rougher run, whose opposed spins are slight within the atomic spheres, ended 0.2 meV per magnetic atom above parallel spins, and isn't counted among the other states. So parallel spins may lead by less or not at all. The atoms that count as magnetic here are half of the F.", "The ground state's Fermi level lies about 0.1 eV below a gap of about 7.6 eV, with 1 hole between them for every 18 atoms. It is a half-metal, with its gap in the majority spin. The crystal's carriers and moments are those of holes in its anions' p bands. A functional without exact exchange spreads such holes too far, and so can a hybrid on the same symmetric structure. A real crystal would probably trap them, on single anions or in bonds between two, and not be a magnetic metal."]}}